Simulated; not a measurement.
{"formula": "Sr2Pd4As3P", "space_group": "P-4m2", "property": "optical response and colour of a metal", "method": {"name": "r²SCAN", "program": "dft", "known_error": "In our tests on 21 metals, its reflectance near 633 nm missed the measured one by 4 percentage points in the median, but by 19 to 28 in copper, TiN and AuAl₂, and in an earlier test by 38 in VN."}, "notes": ["The spectrum is that of independent particles, without local fields or spin–orbit coupling. The free electrons' damping isn't calculated, but taken as 0.1 eV. The transitions between bands are smeared by 0.1 eV, and their lifetimes, which would smooth peaks and dips, are left out.", "A reflectance is a flat surface's at normal incidence, and the colour is that of its mirror reflection in daylight. They and ε are means over polarisations. The film is free-standing and has that mean ε, and the sunlight is AM1.5G. The sphere is far smaller than the wavelength, and a value for a range is a mean over photon energy. The dip is the lowest clear local minimum from 390 to 750 nm, and its place is only rough.", "The lowest plasmon is taken as the first energy at which ε₁ rises through zero with an ε₂ under 2, or under 5 if that zero is sharp. The strongest peak of energy loss can lie far higher. Over 8 eV ε₁ often grazes zero, so the plasmon can be many eV wide, and another zero could have counted. Its energy hasn't been tested against measurement."], "values": {"unscreened_plasma_energy_of_free_electrons_eV": 3.97, "least_unscreened_plasma_energy_over_polarisations_eV": 2.37, "polarisation_of_plasmon_and_onset": "across c", "lowest_plasmon_eV": 14.85, "interband_onset_eV": null, "reflectance_percent": {"450 nm": 30, "550 nm": 54, "633 nm": 63, "650 nm": 66}, "permittivity_at_633_nm": {"ε1": -7.4, "ε2": 8.1}, "dip_in_reflectance": {"wavelength_nm": 410, "reflectance_percent": 21}, "interband_ε2": {"0.5 eV": 68, "0.75 eV": 44, "1 eV": 32, "1.25 eV": 29, "1.5 eV": 18, "2 eV": 7.6, "3 eV": 4.1, "5 eV": 6.1}, "plasmonic_quality_−ε1/ε2_at_633_nm": 0.92, "colour_CIELAB": {"L*": 78, "a*": -1, "b*": 27, "C*": 27}, "sunlight_absorbed_by_an_opaque_piece_percent": 39, "daylight_through_a_10_nm_film_percent": 51, "width_of_hyperbolic_range_eV": 0.0, "absorption_of_a_small_sphere_in_water_um2_per_um3": {"400 to 700 nm": 34, "700 to 1350 nm": 5.2}, "mean_interband_ε2_from_800_to_2500_nm": 36}, "structure": {"cell": {"a": 4.429, "c": 9.977}, "sites": [["Sr", "2g", 0, 0.5, 0.255], ["Pd", "1a", 0, 0, 0], ["Pd", "1b", 0.5, 0.5, 0], ["Pd", "2g", 0, 0.5, 0.613], ["As", "1c", 0.5, 0.5, 0.5], ["As", "2g", 0, 0.5, 0.8671], ["P", "1d", 0, 0, 0.5]], "relaxed_in": "r²SCAN", "starting_structure": "a calculated one from the Alexandria database"}, "ground_state": {"method": "r²SCAN", "program": "dft", "energy_above_hull_meV_per_atom": 30, "magnetic_order": "none"}, "notes_on_the_results": {"notes": ["The free electrons' plasma energy is 3.97 eV (4.6 across c and 2.4 along c). The plasmon is given for light polarised across c, where the crystal conducts best. That polarisation's ε₁ first rises through zero at 2.58 eV, but with an ε₂ of 4.8 that is too damped to count as a plasmon. With such a loss a zero counts only if its width is under a fifth of its energy, and this one's width is 0.88 eV. The lowest zero that is sharp, or has little loss, is the plasmon at 14.85 eV. By axis, the lowest plasmons are: none under 8 eV (a zero at 2.58 eV is too damped) across c and 2.82 eV (a zero at 0.35 eV is too damped) along c.", "Up to 8 eV, the mean ε₂ of the transitions between bands has a local peak of 7.8 at 3.7 eV. For light polarised across c, the ε₂ of the transitions between bands is already over 1 at 0.3 eV, the lowest energy that is looked at, so no onset is given. A clear window, in which it stays under 1 just above the plasmon, is looked for only where the plasmon lies under 5 eV.", "At 633 nm, depending on the polarisation, it reflects 62% across c and 66% along c, a contrast of 3 points by the unrounded values.", "Between 0.5 and 5 eV, a small sphere of it in water absorbs with its most prominent peak at 2.48 eV, where its cross-section for each volume is 50 μm² per μm³ and ε is −3.7 + 4.7i for the polarisation that absorbs most. The sphere's plasmon needs ε₁ near −3.5 and a small ε₂.", "From 0.35 eV to 0.70 eV, ε₁ is negative for one polarisation and positive for another, and that is the widest of several such stretches. But to count as hyperbolic it has to be larger in size than ε₂ in both, and no such range is 0.05 eV wide. Within that stretch it comes nearest at 0.48 eV, where ε is −77 + 87i across c and 19 + 72i along c."]}, "run_times": {"this_property": ["r²SCAN single point with independent-particle optics (10 atoms, 294 k-points, 147-point k-mesh for the optics, 160 bands, k·p interpolation between the k-points): 1.7 min on 4 vCPUs (AMD EPYC)."]}}